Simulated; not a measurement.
{"formula": "Zn2SeS", "space_group": "R3m", "property": "surface energy and band edges", "of": {"face": "(0 1 -1 5)", "terminations": ["Zn, with Se at 0.26 Å beneath it as cut", "S, with Zn at 0.37 Å beneath it as cut"]}, "method": {"name": "r²SCAN on a slab", "program": "dft"}, "notes": ["The cut breaks 6.0 Zn–Se (2.42 to 2.45 Å) and 3.0 Zn–S (2.37 Å) bonds per nm², for the two new faces together.", "The slab's two sides differ, so its energy and stress are their means, and any pair of numbers is in the order of the terminations.", "The slab is bare and stoichiometric. A learned potential (PET-OMat) chose its cut.", "The remaining notes are on the crystal's structure and ground state.", "The gap in r²SCAN is typically 20 to 30% too narrow, by our tests."], "caution": "Some of these results are doubtful; see the notes after them.", "values": {"mean_surface_energy_J_per_m2": null, "ionisation_energy_eV": null, "electron_affinity_eV": null}, "structure": {"cell": {"a": 3.908, "c": 19.163}, "sites": [["Zn", "3a", 0, 0, 0], ["Zn", "3a", 0, 0, 0.4926], ["Se", "3a", 0, 0, 0.6207], ["S", "3a", 0, 0, 0.1216]], "relaxed_in": "r²SCAN", "starting_structure": "a calculated one from the Materials Project", "slab": {"atoms": 32, "thickness_A": 20.3, "surface_cell": {"a": 3.91, "b": 8.74, "gamma": 77.1}}}, "ground_state": {"method": "r²SCAN", "program": "dft", "energy_above_hull_meV_per_atom": 13, "magnetic_order": "none"}, "notes_on_the_results": {"notes": ["As cut, the slab has an electric field inside, from a polar cut or from charge that passes between its sides, and it wasn't relaxed. Another termination of this face needn't have one. Such a field tilts a slab's levels, and makes its energy depend on its thickness. So its figures are unreliable, and none is given as a value."], "on_the_method": {"known_error": "None applies, since it gives no value."}}, "run_times": {"this_property": ["The learned potential PET-OMat, first guess at the structure, which DFT may not use (4 atoms): 6 s on 4 vCPUs (Intel Xeon).", "The learned potential PET-OMat, screening and relaxations of candidate slabs, 4 runs (at most 128 atoms): from 19 s (1 face) to 3.1 min (12 faces) on 16 vCPUs, summing to 7.1 min.", "r²SCAN relaxation in a fixed cell, 4 runs (cell with vacuum): from 19 s (28 atoms, 9 k-points, 3 steps) to 48 s (40 atoms, 10 k-points, 5 steps) on 16 vCPUs (AMD EPYC), summing to 2.3 min.", "r²SCAN single point, 10 runs: from 9 s (4 atoms, 117 k-points) to 1.7 min (4 atoms, 2,730 k-points) on 4 vCPUs (AMD EPYC), summing to 6.9 min.", "r²SCAN single point, 9 runs (cell with vacuum): from 21 s (40 atoms, 9 k-points) to 3.4 min (40 atoms, 70 k-points) on 16 vCPUs (AMD EPYC), summing to 12 min.", "r²SCAN single point with band energies, 2 runs (40 atoms, cell with vacuum): 48 s (9 k-points, bands at 20 k-points) and 58 s (12 k-points, bands at 21 k-points) on 16 vCPUs (AMD EPYC).", "r²SCAN single point with band energies (4 atoms, 108 k-points, bands at 1 k-point): 5 s on 4 vCPUs (AMD EPYC).", "HSE06 single point (4 atoms, 108 k-points): 9 s on 16 vCPUs (AMD EPYC).", "HSE06 single point, 2 runs (28 atoms, cell with vacuum): 5.5 min (4 k-points) and 6.4 min (8 k-points) on 16 vCPUs (AMD EPYC).", "Together these used 9.7 vCPU-hours.", "These runs were for 5 cuts of its faces together."]}}